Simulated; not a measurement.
{"formula": "Ra3HgGe2O8", "space_group": "P-3m1", "property": "relaxed structure and formation energy", "method": {"name": "r²SCAN", "program": "dft", "known_error": "On oxides and halides in our tests, it missed measured formation enthalpies by 0.07 eV per atom and volumes by 1% on average."}, "notes": ["A learned potential took the relaxation's first steps, and DFT finished it. No distortion of lower symmetry was looked for, except any that an order of spins or orbitals brings, so the crystal may be unstable against one.", "The values with spin–orbit coupling rest on a further run, with no atom moved. All the others leave it out.", "The hull is built from a list of measured and predicted phases of these elements, in the same method. Most of those were relaxed by a learned potential and then loosely by DFT, which in a few left the potential's cell as it was.", "A label such as Ra1 counts that element's sites, in the structure's order.", "Our list of phases has no other structure of this formula, so none was compared.", "Nearly all the compounds of Ra from which the hull is built are copies of like elements' compounds, so a missing competing phase is likelier than usual.", "Radium has no stable isotope, so this crystal is radioactive.", "The gap in r²SCAN is typically 20 to 30% too narrow, by our tests."], "structure": {"cell": {"a": 5.968, "c": 7.722}, "sites": [["Ra", "1a", 0, 0, 0], ["Ra", "2d", "1/3", "2/3", 0.3371], ["Hg", "1b", 0, 0, 0.5], ["Ge", "2d", "1/3", "2/3", 0.7853], ["O", "2d", "1/3", "2/3", 0.0081], ["O", "6i", 0.1745, 0.8255, 0.6979]], "relaxed_in": "r²SCAN", "before_relaxation": {"source": "a guess, made by putting other elements into a known structure and scaling its cell", "space_group": "P-3m1", "cell": {"a": 6.097, "c": 7.823}, "sites": [["Ra", "1a", 0, 0, 0], ["Ra", "2d", "1/3", "2/3", 0.3424], ["Hg", "1b", 0, 0, 0.5], ["Ge", "2d", "1/3", "2/3", 0.7853], ["O", "2d", "1/3", "2/3", 0.0136], ["O", "6i", 0.1731, 0.8269, 0.6926]]}}, "values": {"formation_energy_eV_per_atom": -2.194, "energy_above_hull_meV_per_atom": 46, "cohesive_energy_eV_per_atom": 4.72, "band_gap_eV": 2.27, "gap_is_direct": false, "least_direct_gap_eV": 2.48, "density_g_per_cm3": 8.03, "volume_Å3_per_atom": 17.01, "magnetic_order": "none", "formation_energy_with_spin_orbit_eV_per_atom": -2.189, "band_gap_with_spin_orbit_eV": 2.24, "least_direct_gap_with_spin_orbit_eV": 2.44, "dimensions_of_bonding": 3, "is_polar": false, "nearest_neighbours_Å": {"Ge–O": 1.72, "Hg–O": 2.36, "Ra–O": 2.54}, "neighbours": {"Ra1": "12 O (6 at 2.95 and 6 at 3.45 Å)", "Ra2": "10 O (1 at 2.54, 6 at 3.00 and 3 at 3.23 Å)", "Hg": "6 O at 2.36 Å [HgO₆ octahedron, angles 83 to 97°]", "Ge": "4 O (1 at 1.72 and 3 at 1.77 Å) [GeO₄ tetrahedron]", "O1": "1 Ge at 1.72 Å and 4 Ra (1 at 2.54 and 3 at 3.45 Å)", "O2": "1 Ge at 1.77 Å, 1 Hg at 2.36 Å (Ge–O–Hg 162°) and 4 Ra (1 at 2.95, 2 at 3.00 and 1 at 3.23 Å)"}, "shortest_distances_of_other_pairs_Å": {"Ra–Ge": 3.46, "Ra–Hg": 3.67}, "lowest_mixture_of_other_formulas": [{"formula": "Ra2GeO4", "space_group": "Pnma", "share_of_atoms": 0.5, "formation_energy_eV_per_atom": -2.623, "structure_is_by_analogy": true}, {"formula": "RaGeO3", "space_group": "C2/c", "share_of_atoms": 0.357, "formation_energy_eV_per_atom": -2.437, "structure_is_by_analogy": true}, {"formula": "HgO", "space_group": "Pnma", "share_of_atoms": 0.143, "formation_energy_eV_per_atom": -0.403, "structure_is_from": "the Materials Project"}], "energy_above_that_mixture_meV_per_atom": 46}, "notes_on_the_results": {"notes": ["Through its 12 O, Ra1 shares faces with 6 Ra and 2 Hg, edges with 6 Ra and 6 Ge, and corners with 6 Ra. Through its 10 O, Ra2 shares faces with 6 Ra, 3 Hg and 1 Ge, edges with 3 Ge, and corners with 9 Ra and 1 Ge. Through its 6 O, Hg shares faces with 8 Ra, and corners with 6 Ge. Through its 4 O, Ge shares a face with 1 Ra, edges with 6 Ra, and corners with 1 Ra and 3 Hg.", "The formation energy is relative to bcc Ra, solid Hg, diamond Ge and O₂ molecules.", "No moments survive from a start with parallel spins.", "The band gap is indirect, from A to Γ. The least direct gap lies at a point near k = (0.02, 0.01, 0.07). Here k is in the reciprocal axes of the conventional cell."]}, "run_times": {"relaxation_and_ground_state": ["The learned potential PET-MAD, first guess at the structure, which DFT may not use (14 atoms): 8 s on 4 vCPUs (Intel Xeon).", "r²SCAN single point, 3 runs (14 atoms): from 13 s (36 k-points) to 44 s (240 k-points) on 4 vCPUs (Intel Xeon), summing to 92 s.", "r²SCAN relaxation (14 atoms, 36 k-points, 8 steps): 1.7 min on 4 vCPUs (Intel Xeon).", "r²SCAN single point with band energies, 4 runs (14 atoms, 36 k-points): from 22 s (bands at 13 k-points) to 39 s (bands at 38 k-points) on 4 vCPUs (Intel Xeon), summing to 1.9 min.", "r²SCAN+SOC single point with band energies (14 atoms, 36 k-points, bands at 9 k-points): 68 s on 16 vCPUs (Intel Xeon).", "Together these used 39 vCPU-minutes."]}}